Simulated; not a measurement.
{"material": "amorphous SiO₂/largely crystalline HfO₂ with an oxide layer of 50% Be and 50% La, at 3.6×10¹⁴ cations/cm²", "family": "thinner and thicker dipole layers between amorphous silica and largely crystalline hafnia", "design": {"dopant": "La", "codopant": "Be", "share": 50, "cations": 4}, "added_cations_1e14_per_cm2": {"Be": 1.81, "La": 1.81}, "method": "Learned potentials made this structure. NEP89 quenched the two films, and PET-MAD relaxed them, and then, with every mass set to 25 u, melted the middle of the stack at 5000 K, held it at 3200 K for 4.5 ps, cooled it to 1400 K in 9 ps and then to 100 K, and relaxed it. r²SCAN at 500 eV (PAW, Γ point, dipole correction) then relaxed it for up to 12 steps, towards 0.12 eV/Å. Atoms tagged 0 stayed where the potentials put them, and those tagged 2 moved as one body. The undoped stacks' and crystalline oxides' values were calculated beforehand in the DFT code, with the same PAW files. A threshold shift is the vacuum step of a blank, which is the same stack with a layer of HfO₂, less this stack's. The blank's layer has as many cations as this one. What HSE06 adds to the blank is taken from a blank with eight. No cell was tested for whether bonds still join the silica to the hafnia.", "check_against_measurements": "At this dose the method failed its check. With La, Al and Y, mean shifts from the blank were 0.165 V off, where predicting no shift gives 0.166, though the three came out in the measured order. From the stack with no layer, which wasn't the check's zero, they were 0.05 V off. The measured values were interpolated or scaled from other doses, and the other elements and quantities are unchecked at this one. No measured shift was compared for Be. Measured with La alone, in other stacks: −55 mV for each 10¹⁴/cm² (Suarez-Segovia et al., IEEE Electron Device Letters), and −0.35 V from a cap of unknown dose (Sato et al., VLSI Symposium 2008).", "limits": "There is no silicon channel, gate metal or fixed charge, and the layer was put at the interface by hand. The potentials have no explicit long-range electrostatics. PET-MAD's energies favour large dipoles more than r²SCAN's do, so it probably exaggerates differences between layers. The slab's free faces can set its gap. The melt's height is fixed by an assumed volume for each oxide, which the added thickness mostly repeats.", "note": "This is one small glass. Its step scatters from glass to glass by 0.6 to 1.2 V, depending on the layer, so only the mean of many is a prediction. A state's shares are as the DFT code divides it among the atoms, and another division would give other shares.", "zero_of_the_shifts": "The blank only adds HfO₂ to HfO₂, which should shift nothing, yet its vacuum step lies 0.21 ± 0.05 V from that of the stack with no layer, for an unknown cause. So the zero of these shifts is unsure by about that much, and those from the blank were mostly more negative than the measured ones.", "threshold_shift_of_all_cells_V": {"mean": -0.301, "standard_error": 0.077, "cells": 127, "mean_from_the_stack_with_no_layer": -0.089}, "r2SCAN": {"vacuum_step_hafnia_less_silica_eV": -0.008, "slab_gap_eV": 4.113, "highest_filled_state_shares": {"O": 0.95, "Si": 0.0, "Hf": 0.05, "La": 0.0, "Be": 0.0}, "lowest_empty_state_shares": {"O": 0.67, "Si": 0.22, "Hf": 0.03, "La": 0.09, "Be": 0.0}, "threshold_shift_V": -1.262, "largest_force_left_eV_per_angstrom": 0.084, "dopants": {"Be": {"effective_coordination_number": 3.22, "oxygen_bond_angstrom": 1.615, "share_of_its_oxygens_on_Si": 0.0, "share_of_its_oxygens_on_Hf": 1.0}, "La": {"effective_coordination_number": 3.05, "oxygen_bond_angstrom": 2.262, "share_of_its_oxygens_on_Si": 0.14, "share_of_its_oxygens_on_Hf": 1.0}}, "Si_O_Si_bridges": 44, "oxygens_on_one_Si": 8, "O_O_bonds": 0}, "structure_from_the_learned_potentials": {"cell_angstrom": [10.5, 10.5, 28.0], "elements": "O O Si Si O O O O O Si O O O Si Si Si O O Si O Si O O Si O Si O Si O O O O O O O Si Si O Si O Si Si Si O O O Si Si O Si O O O O Si O O Si O O O O O O Si O O O O O Si O Hf O O O O Hf Hf Hf O O O O O Hf O Hf O Hf O O O O Hf Hf O O Hf O O O Hf Hf Hf O O O O Hf O O Hf O O Hf Hf O O O O O O O O Hf O Hf O O O O Hf O O O Hf Hf O Hf O O Hf O O La Be Be O O La O O", "tags": "010111000101001111101011001110110110000000100001010000011011101101010011221212221111212121112222121211121222112221121122122111121112122122211212111111111", "positions_angstrom": [[4.548, 9.423, 6.443], [9.836, 3.441, 9.54], [1.286, 8.733, 9.052], [0.584, 2.47, 9.962], [4.127, 2.865, 10.959], [4.06, 0.174, 10.475], [8.358, 1.677, 8.614], [8.595, 7.397, 7.907], [8.01, 4.345, 7.719], [4.67, 6.512, 10.395], [7.079, 8.586, 5.954], [0.406, 1.375, 11.166], [4.397, 6.359, 8.83], [4.321, 5.8, 7.334], [4.803, 9.549, 11.447], [9.692, 2.343, 14.778], [8.651, 8.737, 9.958], [0.601, 3.184, 14.536], [2.14, 2.974, 14.013], [0.946, 1.65, 8.596], [9.338, 7.407, 9.312], [2.76, 8.645, 8.365], [6.046, 1.536, 9.864], [7.689, 6.255, 11.396], [8.089, 6.135, 5.728], [7.242, 4.876, 6.374], [6.464, 9.672, 11.337], [4.427, 1.665, 9.904], [4.202, 9.618, 12.921], [6.336, 0.711, 5.472], [4.346, 8.021, 10.912], [3.544, 5.518, 11.098], [6.229, 2.314, 7.511], [8.699, 2.92, 13.635], [2.504, 4.051, 12.821], [0.662, 1.818, 6.985], [0.393, 9.435, 6.378], [3.767, 2.085, 8.446], [6.037, 2.273, 5.913], [2.039, 2.406, 6.409], [8.977, 3.139, 8.183], [6.831, 1.205, 8.512], [0.323, 10.311, 11.68], [0.237, 0.528, 6.079], [6.647, 10.227, 7.891], [4.456, 2.57, 5.773], [3.451, 2.866, 7.028], [8.004, 9.113, 11.4], [1.895, 8.942, 5.936], [2.986, 3.957, 11.287], [9.952, 2.892, 6.9], [6.951, 3.549, 5.402], [3.434, 4.455, 7.31], [9.718, 8.455, 5.784], [8.378, 7.651, 6.32], [4.634, 6.131, 14.984], [1.73, 3.558, 10.358], [3.227, 8.516, 6.791], [9.204, 10.046, 11.965], [6.298, 3.994, 14.023], [1.11, 9.661, 12.93], [3.613, 6.975, 6.464], [7.986, 5.049, 12.361], [6.19, 6.14, 10.774], [6.135, 9.835, 6.393], [8.819, 6.195, 10.24], [0.512, 7.299, 9.229], [6.19, 2.773, 16.678], [0.296, 9.447, 7.991], [5.799, 5.492, 6.768], [7.848, 4.271, 13.756], [1.116, 9.44, 10.485], [1.486, 0.183, 21.068], [5.32, 8.937, 20.589], [9.616, 7.848, 15.602], [0.117, 0.187, 22.541], [2.675, 8.052, 14.728], [9.323, 1.933, 22.169], [1.485, 7.183, 21.067], [9.323, 8.931, 22.171], [4.244, 0.163, 18.601], [1.216, 2.055, 16.951], [0.498, 6.145, 13.729], [6.552, 5.425, 16.824], [5.366, 7.186, 22.547], [5.382, 5.655, 18.567], [8.177, 0.183, 22.597], [3.318, 7.069, 16.383], [2.597, 1.933, 20.785], [7.969, 3.975, 17.304], [1.083, 3.86, 18.88], [6.421, 7.296, 18.97], [0.118, 7.186, 22.542], [8.177, 3.684, 22.596], [4.07, 8.932, 22.172], [6.734, 7.183, 21.073], [3.768, 0.488, 15.744], [0.07, 5.439, 20.584], [2.594, 0.369, 17.381], [7.845, 1.933, 20.785], [2.881, 8.802, 17.487], [6.777, 0.317, 18.776], [2.738, 10.188, 14.328], [1.485, 3.683, 21.068], [4.7, 8.699, 18.568], [8.177, 7.182, 22.598], [5.366, 0.185, 22.546], [7.846, 5.434, 20.784], [1.255, 10.078, 15.89], [2.258, 3.787, 17.221], [7.848, 8.932, 20.785], [5.366, 3.685, 22.548], [4.069, 5.433, 22.174], [8.464, 5.176, 14.988], [9.082, 3.409, 18.892], [4.07, 1.932, 22.174], [5.431, 1.875, 18.392], [3.99, 4.944, 17.225], [0.071, 8.938, 20.585], [5.319, 5.438, 20.59], [1.646, 5.727, 16.441], [0.117, 3.684, 22.54], [2.925, 3.684, 22.596], [5.181, 8.034, 16.721], [9.65, 0.756, 14.61], [10.397, 1.834, 18.462], [3.562, 2.46, 17.951], [6.735, 0.182, 21.074], [3.785, 6.899, 18.738], [9.308, 0.299, 17.729], [9.16, 2.734, 16.269], [2.925, 0.183, 22.596], [10.301, 6.028, 15.577], [0.07, 1.938, 20.583], [2.599, 8.934, 20.781], [1.288, 0.424, 18.986], [9.322, 5.433, 22.17], [6.734, 3.684, 21.073], [5.319, 1.938, 20.59], [5.067, 4.25, 15.54], [9.553, 5.377, 17.505], [2.924, 7.183, 22.595], [9.773, 9.842, 15.962], [2.598, 5.434, 20.783], [7.704, 9.451, 16.442], [6.932, 7.462, 15.548], [10.128, 4.694, 18.895], [7.789, 10.304, 17.732], [7.824, 7.683, 12.221], [3.136, 3.455, 15.232], [2.003, 7.242, 12.772], [6.397, 3.76, 18.955], [2.377, 1.503, 13.498]]}, "structure_after_r2SCAN": {"cell_angstrom": [10.5, 10.5, 28.0], "elements": "O O Si Si O O O O O Si O O O Si Si Si O O Si O Si O O Si O Si O Si O O O O O O O Si Si O Si O Si Si Si O O O Si Si O Si O O O O Si O O Si O O O O O O Si O O O O O Si O Hf O O O O Hf Hf Hf O O O O O Hf O Hf O Hf O O O O Hf Hf O O Hf O O O Hf Hf Hf O O O O Hf O O Hf O O Hf Hf O O O O O O O O Hf O Hf O O O O Hf O O O Hf Hf O Hf O O Hf O O La Be Be O O La O O", "tags": "010111000101001111101011001110110110000000100001010000011011101101010011221212221111212121112222121211121222112221121122122111121112122122211212111111111", "positions_angstrom": [[4.548, 9.423, 6.443], [9.842, 3.442, 9.532], [1.286, 8.733, 9.052], [0.594, 2.481, 9.967], [4.114, 2.858, 10.97], [4.089, 0.165, 10.463], [8.358, 1.677, 8.614], [8.595, 7.397, 7.907], [8.01, 4.345, 7.719], [4.712, 6.508, 10.39], [7.079, 8.586, 5.954], [0.426, 1.386, 11.163], [4.397, 6.359, 8.83], [4.321, 5.8, 7.334], [4.846, 9.562, 11.448], [9.796, 2.508, 14.884], [8.678, 8.76, 9.949], [0.697, 3.354, 14.613], [2.232, 3.133, 14.085], [0.946, 1.65, 8.596], [9.348, 7.418, 9.31], [2.76, 8.645, 8.365], [6.047, 1.559, 9.855], [7.723, 6.264, 11.396], [8.089, 6.135, 5.728], [7.242, 4.876, 6.374], [6.506, 9.707, 11.339], [4.428, 1.668, 9.909], [4.23, 9.633, 12.914], [6.336, 0.711, 5.472], [4.416, 8.024, 10.909], [3.59, 5.519, 11.077], [6.229, 2.314, 7.511], [8.764, 3.055, 13.767], [2.543, 4.153, 12.829], [0.662, 1.818, 6.985], [0.393, 9.435, 6.378], [3.767, 2.085, 8.446], [6.037, 2.273, 5.913], [2.039, 2.406, 6.409], [8.977, 3.139, 8.183], [6.831, 1.205, 8.512], [0.384, 10.322, 11.699], [0.237, 0.528, 6.079], [6.647, 10.227, 7.891], [4.456, 2.57, 5.773], [3.451, 2.866, 7.028], [8.046, 9.134, 11.398], [1.895, 8.942, 5.936], [2.994, 3.979, 11.295], [9.952, 2.892, 6.9], [6.951, 3.549, 5.402], [3.434, 4.455, 7.31], [9.718, 8.455, 5.784], [8.378, 7.651, 6.32], [4.702, 6.321, 15.047], [1.734, 3.578, 10.368], [3.227, 8.516, 6.791], [9.262, 10.03, 11.988], [6.403, 4.24, 14.102], [1.219, 9.751, 12.945], [3.613, 6.975, 6.464], [8.108, 5.097, 12.372], [6.218, 6.104, 10.783], [6.135, 9.835, 6.393], [8.815, 6.2, 10.209], [0.512, 7.299, 9.229], [6.351, 2.997, 16.755], [0.296, 9.447, 7.991], [5.799, 5.492, 6.768], [7.963, 4.439, 13.829], [1.136, 9.457, 10.474], [1.667, 0.448, 21.143], [5.502, 9.202, 20.664], [9.764, 8.042, 15.682], [0.298, 0.451, 22.616], [2.773, 8.255, 14.874], [9.504, 2.197, 22.244], [1.666, 7.448, 21.142], [9.504, 9.196, 22.246], [4.432, 0.413, 18.638], [1.367, 2.294, 17.002], [0.662, 6.298, 13.798], [6.697, 5.636, 16.878], [5.547, 7.451, 22.622], [5.547, 5.908, 18.643], [8.358, 0.447, 22.672], [3.457, 7.286, 16.513], [2.779, 2.198, 20.86], [8.116, 4.184, 17.405], [1.248, 4.105, 18.941], [6.588, 7.547, 19.032], [0.299, 7.45, 22.617], [8.358, 3.948, 22.67], [4.251, 9.196, 22.247], [6.915, 7.448, 21.148], [3.909, 0.645, 15.746], [0.251, 5.703, 20.659], [2.772, 0.61, 17.422], [8.027, 2.198, 20.86], [3.046, 9.046, 17.59], [6.97, 0.593, 18.853], [2.822, 10.342, 14.382], [1.666, 3.948, 21.143], [4.863, 8.945, 18.658], [8.358, 7.447, 22.673], [5.547, 0.45, 22.621], [8.027, 5.699, 20.859], [1.398, 10.3, 15.971], [2.401, 4.016, 17.282], [8.029, 9.197, 20.86], [5.547, 3.95, 22.622], [4.251, 5.697, 22.248], [8.611, 5.391, 15.006], [9.248, 3.652, 18.984], [4.252, 2.196, 22.249], [5.596, 2.121, 18.478], [4.135, 5.183, 17.318], [0.252, 9.202, 20.66], [5.501, 5.702, 20.665], [1.782, 5.938, 16.51], [0.298, 3.949, 22.615], [3.106, 3.948, 22.67], [5.325, 8.222, 16.805], [9.777, 0.917, 14.708], [10.581, 2.072, 18.544], [3.74, 2.693, 17.957], [6.916, 0.447, 21.149], [3.941, 7.142, 18.829], [9.506, 0.502, 17.839], [9.289, 2.917, 16.377], [3.106, 0.447, 22.671], [10.446, 6.224, 15.633], [0.251, 2.202, 20.658], [2.78, 9.198, 20.856], [1.486, 0.692, 19.05], [9.503, 5.698, 22.245], [6.915, 3.948, 21.148], [5.5, 2.203, 20.664], [5.193, 4.46, 15.63], [9.698, 5.591, 17.557], [3.106, 7.447, 22.67], [9.926, 10.03, 16.081], [2.779, 5.698, 20.858], [7.866, 9.674, 16.566], [7.109, 7.688, 15.66], [10.288, 4.919, 18.948], [7.986, 10.546, 17.841], [7.849, 7.701, 12.198], [3.249, 3.666, 15.263], [2.304, 7.283, 12.94], [6.566, 4.019, 19.025], [2.455, 1.66, 13.565]]}, "run_times": ["melt and quench of 2 cells with the learned potential PET-MAD, 64 runs (153 atoms): 1,815 to 4,744 s each on 4 vCPUs (AMD EPYC, Intel Xeon).", "r²SCAN relaxation, 127 runs (153 atoms): 96 to 649 s each on 16 vCPUs (AMD EPYC, Intel Xeon).", "HSE06 single point, 4 runs (153 atoms): 370 to 755 s each on 16 vCPUs (AMD EPYC, Intel Xeon)."]}